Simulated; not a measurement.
{"series": "Capture at the (+2/+1) level of Ni on a cation's site, in several hosts", "what_changes": "the host", "about": "These values are gathered from the members' own records, and the series may have further members that aren't given here. A pair of members is compared in the methods that have both. The methods disagree on it if two put it in opposite orders, each by more than any stated margin, and it's otherwise too close to tell if one is within that margin. Signs are counted likewise. A percentage is null where the mean size is within the margin. Agreement between methods doesn't show that they're right.", "quantities": [{"quantity": "the level above the valence band, in eV", "methods_and_checks": ["DFT, in supercells of 120 to 224 sites, with the screened hybrid HSE06, r²SCAN with 1/ε∞ of exact exchange (DD-r²SCAN), the middle-range hybrid HISS and plain r²SCAN. Each has its own band edges and its own curves, along the line between the two charges' minima. A small v is a vacancy. HSE06's levels passed their lab check, missing 55 measured ones, mostly in Si, Ge and GaN, by 0.13 eV on average (10% of the gap), while HISS's and r²SCAN's failed it. HSE06's differences within a host missed by 0.14 eV, nearly their own mean size, its only three in oxides were about 0.4 eV too shallow, and no gate oxide or silicon nitride was checked."], "members": [{"member": "Ni_Ti in rutile TiO₂", "note": "+1 is never the stable charge. Its own record has further notes. The search for starts, in HSE06 or r²SCAN, met a state well under its own lowest Ni_Ti(+2), at this charge or another, in which the host had rearranged further or another defect had formed. That state wasn't taken as a start.", "HSE06": 0.39, "DD-r²SCAN": 0.46, "HISS": 0.93}, {"member": "Ni_Ti in anatase TiO₂", "note": "Its own record has further notes. It's outside the gap in r²SCAN. The search for starts, in HSE06 or r²SCAN, met a state well under its own lowest Ni_Ti(+2), at this charge or another, in which the host had rearranged further or another defect had formed. That state wasn't taken as a start. The search for starts, in HSE06 or r²SCAN, met a state well under its own lowest Ni_Ti(+1), at this charge or another, in which the host had rearranged further or another defect had formed. That state wasn't taken as a start.", "HSE06": 0.61, "DD-r²SCAN": 0.81, "HISS": 1.16, "r²SCAN": -0.02}, {"member": "Ni_La in hexagonal La₂O₃", "note": "Its own record has further notes. The search for starts, in HSE06 or r²SCAN, met a state well under its own lowest Ni_La(+2), at this charge or another, in which the host had rearranged further or another defect had formed. That state wasn't taken as a start. The search for starts, in HSE06 or r²SCAN, met a state well under its own lowest Ni_La(+1), at this charge or another, in which the host had rearranged further or another defect had formed. That state wasn't taken as a start.", "HSE06": 0.65, "DD-r²SCAN": 1.16}, {"member": "Ni_Y in bixbyite Y₂O₃", "note": "It lies on site 1 of Y's 2 kinds (6 O at a mean 2.28 Å in the crystal). Its own record has further notes. The search for starts, in HSE06 or r²SCAN, met a state well under its own lowest Ni_Y(+2), at this charge or another, in which the host had rearranged further or another defect had formed. That state wasn't taken as a start.", "HSE06": 0.26, "HISS": 0.71}, {"member": "Ni_Hf in monoclinic HfO₂", "note": "Its own record has further notes. It's outside the gap in r²SCAN. The search for starts, in HSE06 or r²SCAN, met a state well under its own lowest Ni_Hf(+2), at this charge or another, in which the host had rearranged further or another defect had formed. That state wasn't taken as a start. The search for starts, in HSE06 or r²SCAN, met a state well under its own lowest Ni_Hf(+1), at this charge or another, in which the host had rearranged further or another defect had formed. That state wasn't taken as a start.", "HSE06": 0.33, "DD-r²SCAN": 0.81, "HISS": 0.81, "r²SCAN": -0.23}, {"member": "Ni_Mg in rock-salt MgO", "note": "Its own record has further notes.", "HSE06": 0.59, "DD-r²SCAN": 1.03, "r²SCAN": 0.33}]}, {"quantity": "the mean of the two charges' relaxation energies, in eV", "methods_and_checks": ["DFT, in supercells of 120 to 224 sites, with the screened hybrid HSE06, r²SCAN with 1/ε∞ of exact exchange (DD-r²SCAN), the middle-range hybrid HISS and plain r²SCAN. Each has its own band edges and its own curves, along the line between the two charges' minima. A small v is a vacancy. These missed their lab check: 20 in HSE06, mostly in GaN, were too large by 0.17 eV on average (53% of their mean), as an offset and not a factor, though changes within a host were good to 28%."], "members": [{"member": "Ni_Ti in rutile TiO₂", "note": "+1 is never the stable charge. Its own record has further notes. HSE06's and DD-r²SCAN's rest on an extended curve.", "HSE06": 1.07, "DD-r²SCAN": 1.05, "HISS": 1.24}, {"member": "Ni_Ti in anatase TiO₂", "note": "Its own record has further notes. HSE06's, DD-r²SCAN's and r²SCAN's rest on an extended curve.", "HSE06": 1.16, "DD-r²SCAN": 1.19, "HISS": 1.38, "r²SCAN": 0.77}, {"member": "Ni_La in hexagonal La₂O₃", "note": "Its own record has further notes. HSE06's rests on an extended curve.", "HSE06": 1.14, "DD-r²SCAN": 1.2}, {"member": "Ni_Y in bixbyite Y₂O₃", "note": "It lies on site 1 of Y's 2 kinds (6 O at a mean 2.28 Å in the crystal). Its own record has further notes. HSE06's rests on an extended curve.", "HSE06": 1.14}, {"member": "Ni_Hf in monoclinic HfO₂", "note": "Its own record has further notes. HSE06's, DD-r²SCAN's and r²SCAN's rest on an extended curve.", "HSE06": 0.99, "DD-r²SCAN": 1.13, "HISS": 1.31, "r²SCAN": 0.56}, {"member": "Ni_Mg in rock-salt MgO", "note": "Its own record has further notes.", "HSE06": 1.37, "DD-r²SCAN": 1.56, "HISS": 1.51, "r²SCAN": 1.18}]}, {"quantity": "the classical barrier to capturing an electron, in eV, where the level is in the gap and the curves give one under 2.5", "methods_and_checks": ["DFT, in supercells of 120 to 224 sites, with the screened hybrid HSE06, r²SCAN with 1/ε∞ of exact exchange (DD-r²SCAN), the middle-range hybrid HISS and plain r²SCAN. Each has its own band edges and its own curves, along the line between the two charges' minima. A small v is a vacancy. These missed their lab check: half of 16 in HSE06 were 0.12 to 2.3 eV where the measured activation energy is under 0.09, so a high one doesn't show that the real capture is slow."], "members": [{"member": "Ni_Ti in rutile TiO₂", "note": "+1 is never the stable charge. Its own record has further notes. HSE06's, DD-r²SCAN's and HISS's rest on an extended curve."}, {"member": "Ni_Ti in anatase TiO₂", "note": "Its own record has further notes. HSE06's is 0.7 to 1.1, by where the extension begins. DD-r²SCAN's and HISS's rest on an extended curve."}, {"member": "Ni_La in hexagonal La₂O₃", "note": "Its own record has further notes. HSE06's is over 2.5."}, {"member": "Ni_Y in bixbyite Y₂O₃", "note": "It lies on site 1 of Y's 2 kinds (6 O at a mean 2.28 Å in the crystal). Its own record has further notes. HSE06's rests on an extended curve."}, {"member": "Ni_Hf in monoclinic HfO₂", "note": "Its own record has further notes. HSE06's is over 2.5."}, {"member": "Ni_Mg in rock-salt MgO", "note": "Its own record has further notes. HSE06's is over 2.5."}]}, {"quantity": "the classical barrier to capturing a hole, in eV, where the level is in the gap and the curves give one under 2.5", "methods_and_checks": ["DFT, in supercells of 120 to 224 sites, with the screened hybrid HSE06, r²SCAN with 1/ε∞ of exact exchange (DD-r²SCAN), the middle-range hybrid HISS and plain r²SCAN. Each has its own band edges and its own curves, along the line between the two charges' minima. A small v is a vacancy. These missed their lab check: half of 16 in HSE06 were 0.12 to 2.3 eV where the measured activation energy is under 0.09, so a high one doesn't show that the real capture is slow."], "members": [{"member": "Ni_Ti in rutile TiO₂", "note": "+1 is never the stable charge. Its own record has further notes. HSE06's and DD-r²SCAN's rest on an extended curve.", "DD-r²SCAN": 0.09, "HISS": 0.03}, {"member": "Ni_Ti in anatase TiO₂", "note": "Its own record has further notes. HSE06's and DD-r²SCAN's rest on an extended curve.", "HSE06": 0.07, "DD-r²SCAN": 0.03, "HISS": 0.01}, {"member": "Ni_La in hexagonal La₂O₃", "note": "Its own record has further notes. HSE06's and DD-r²SCAN's rest on an extended curve.", "HSE06": 0.05, "DD-r²SCAN": 0.0}, {"member": "Ni_Y in bixbyite Y₂O₃", "note": "It lies on site 1 of Y's 2 kinds (6 O at a mean 2.28 Å in the crystal). Its own record has further notes. HISS's rests on an extended curve.", "HISS": 0.04}, {"member": "Ni_Hf in monoclinic HfO₂", "note": "Its own record has further notes. DD-r²SCAN's rests on an extended curve.", "DD-r²SCAN": 0.03, "HISS": 0.05}, {"member": "Ni_Mg in rock-salt MgO", "note": "Its own record has further notes.", "DD-r²SCAN": 0.04, "HISS": 0.08}]}]}